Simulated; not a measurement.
{"formula": "BaMg2", "space_group": "P6_3/mmc", "property": "core-level binding energy in X-ray photoemission", "of": {"line": "Ba 3d5/2"}, "method": {"name": "HSE06 without the valence electrons' spin–orbit coupling, with a core electron lifted to the Fermi level on one atom in a supercell of 36 atoms, and the valence electrons relaxed (ΔSCF)", "program": "dft", "known_error": "In our tests without moments, this calculation in HSE06 put 15 measured lines of elements past Ti too low by 0.4 to 2.8 eV, and in our runs it put the 3d lines of Ba and Cs about 5 eV below estimates that add r²SCAN's shift to the metal's measured line, so only differences between one element's crystals should be set against measurements."}, "notes": ["The energies are the calculation's own, with no measured line to set their scale. In the supercell, the DFT code's search for a lower state of the electrons was off. Satellites, vibrations and surfaces are left out."], "caution": "The crystal's structure or ground state is in some doubt; see the notes after the results.", "values": {"binding_energy_from_the_fermi_level_eV": 776.21, "counted_from": "the Fermi level"}, "structure": {"cell": {"a": 6.677, "c": 10.549}, "sites": [["Ba", "4f", "1/3", "2/3", 0.0556], ["Mg", "2a", 0, 0, 0], ["Mg", "6h", 0.8403, 0.6806, 0.25]], "relaxed_in": "r²SCAN", "starting_structure": "a measured one from the Crystallography Open Database"}, "ground_state": {"method": "r²SCAN", "program": "dft", "energy_above_hull_meV_per_atom": 0, "magnetic_order": "none"}, "notes_on_the_results": {"notes": ["The remaining notes are on the crystal's structure and ground state.", "Learned potentials relaxed some other structures of this formula and put them higher, and DFT didn't calculate them, so one may still be lower."]}, "run_times": {"this_property": ["HSE06 single point (12 atoms, 81 k-points): 65 s on 16 vCPUs (AMD EPYC).", "HSE06 ΔSCF core-level binding energy from a ground state and a spin-polarised core-hole run (36 atoms, 3×3×3 k-mesh): 31 min on 32 vCPUs (Intel Xeon).", "r²SCAN single point (12 atoms, 81 k-points): 5 s on 4 vCPUs (AMD EPYC).", "r²SCAN ΔSCF core-level binding energy from a ground state and a spin-polarised core-hole run, with its SCF unconverged (36 atoms, 3×3×3 k-mesh): 4.3 min on 16 vCPUs (AMD EPYC).", "Together these used 18 vCPU-hours."]}}